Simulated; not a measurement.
{"kind": "the pinning of a ferroelectric domain wall by a point defect", "material": "AlN", "phase": "wurtzite (P6₃mc), whose non-polar parent has flat hexagonal layers. That phase is assumed, and needn't be the stable one, nor switch in practice", "condition": "on its own relaxed lattice", "wall": "180° wall on (11-20), the armchair inversion boundary", "defect": "Mg in place of Al, with a charge of −1", "site": "at (0.333, 0.667, 0) of the non-polar parent's cell", "method": "Plane-wave PAW DFT at 0 K, with no applied field and no zero-point energy, in our DFT code, whose builds are named with the runs below. The main method is r²SCAN+rVV10, on whose forces the structures were relaxed. The periodic cell has 240 sites and two walls, and is 23 Å long. Its vectors are held at the clean cell's, midway through a step. The defect repeats every 9.9 Å along the wall, one to 107 Å², and every energy is for that area. A uniform background balances its charge, with no correction. Its images make a charged sheet, whose field can attract a wall that is more polarisable than a domain. One wall was put at 6 places, 1.6 Å apart. At each, the defect began on its own site, wherever the switching had carried that, and its diffusion wasn't searched. Deep in a domain the defect lies 7.0 Å or more from either wall. Each time DFT relaxed it, the learned potential PET-MAD then relaxed 11 shaken copies, and DFT tried the lowest other forms that it found, and those from the wall's other places, if any. A wall's stated distance leaves out any slide or lean of under a fifth of a step. At its lowest place, the host's moves and any empty site count from a clean cell whose wall lies only about there, which can shift them by 0.1 Å or more. A climbing elastic band joins each place to the next. It began on the clean wall's path, and on another too where PET-MAD found a lower one from other orders of the moving rows. The wall was held flat, so that all the rows of atoms in one plane reverse together, and PET-MAD proposed the band's steps. A wall that moves row by row meets lower barriers. The values in r²SCAN, PBEsol, LDA and HSE06 are single points on the main method's structures, stretched to each one's own lattice, which tend to agree better than separate relaxations would. Our DFT code's energies are on a shifted 2×2×1 k-mesh, at a cutoff of 540 eV (510 in HSE06). Its search for lower electronic states was on for each of those points, which were closed shells, without spin.", "numerical_checks": "For 55 cases in AlN, GaN and ZnO, a cell of 1.5 or 2 times the area, with longer columns, changed 54 bindings by 0.012 eV on average (7% of their mean size, and 0.15 eV at most, though some under 0.04 eV rose by half or more), and one by 0.22 eV, or 46% (GaN's N vacancy with a charge of +3, which took another form in the wider cell). But the barrier through the defect, less the clean wall's, fell in 46 of the 47 that have one, on average by about 100% of its mean size, and in nine enough to change its sign. For three defects in PbTiO₃, at 2.25 times the area, those two changes were 27% and 87%. For six at HfO₂'s Pbca wall, at twice the area, they were 7% and 104%, and for a charged vacancy the second changed sign. At another of HfO₂'s (010) walls three bindings fell by 8 to 38%, most for a charged vacancy that had held the wall partway through a step. So barriers, and such bindings, hold only for the cell that is named. Other walls of fluorites, and the niobates, hadn't been compared so. In 16 cases VASP's bindings on the same structures differed by 4% on average. Three times as many shaken copies changed none of 15 defects in AlN, HfO₂ and PbTiO₃ by over 1 meV, but shakes can miss a lower form altogether. Only fluorites can have had such starts, and the method says if they did. ", "series": ["The 180° wall on (11-20), the armchair inversion boundary, in AlN, on its own relaxed lattice, with a defect at (0.333, 0.667, 0) of the non-polar parent's cell, in a supercell of 240 sites, changing the defect"], "lab_check": "No measured barrier or binding energy was found, nor any directly measured wall energy, so those are unchecked. The main method met five of six marks on walls' structure and gap, which were set beforehand. At GaN's (10-10) wall one domain's Ga layers lie 7.5 pm along c from the other's N layers, against a measured 8 ± 1 (7% less), and the wall expands by 4.7 pm, against 0 ± 4, which is the miss (1.7% of the planes' spacing; Labat et al., doi:10.1021/acsnano.5b03857). That plane is lower than (11-20), as is seen. The gap there is unchanged within 0.4%, where luminescence suggests a fall of 0.55% (arXiv:1607.04036). That met its mark only barely, so small changes of a gap shouldn't be trusted. In GaN with 31% Sc, the steps between facing columns are 2% larger for the metals, and 15% smaller for N, than those imaged in a film that its authors modelled at that share (arXiv:2312.08645).", "frame": "The wall lies in the xy plane, with the domain A above it and B below, and a step moves it upwards, so that B grows. From the non-polar parent, A's cations are shifted against its anions towards +x, and B's towards −x, and at a 90° wall both towards +z as well. A row is a line of atoms along x.", "meanings": "The binding energy is how far the lowest of the wall's places lies below the defect deep in the domain that it prefers. It's about zero or negative for a defect that repels the wall. The highest climb is the largest rise from any place to a later one as the wall passes, where steps beyond those calculated are taken to have the clean barrier.", "binding_energy_eV": {"r²SCAN+rVV10": 0.019, "r²SCAN": 0.019, "PBEsol": 0.015, "LDA": 0.016, "HSE06": 0.018}, "energy_deep_in_B_less_that_deep_in_A_eV": {"r²SCAN+rVV10": 0.0, "r²SCAN": 0.0, "PBEsol": 0.0, "LDA": 0.0, "HSE06": 0.0}, "clean_wall's_barrier_eV": {"r²SCAN+rVV10": 2.042, "r²SCAN": 2.048, "PBEsol": 1.873, "LDA": 1.946, "HSE06": 2.017}, "barrier_of_the_step_through_the_defect_upwards_and_downwards_eV": {"r²SCAN+rVV10": [1.932, 1.932], "r²SCAN": [1.944, 1.944], "PBEsol": [1.777, 1.777], "LDA": [1.838, 1.838], "HSE06": [1.916, 1.916]}, "highest_climb_to_pass_the_defect_upwards_and_downwards_eV": {"r²SCAN+rVV10": [2.083, 2.083], "r²SCAN": [2.095, 2.095], "PBEsol": [1.913, 1.913], "LDA": [1.975, 1.975], "HSE06": [2.062, 2.062]}, "agreement": "Every method puts the defect's binding energy to the wall within 0.02 of zero. The methods agree on the sign of the barrier of the step through the defect, as the mean of its two directions, less the clean wall's, and span 13% of the largest value. The methods agree on the sign of the highest climb to pass the defect, in the harder direction, less the clean wall's barrier, and span 38% of the largest value.", "as_the_wall_passes": {"states": ["defect deep in A", "wall 3.9 Å below the defect", "top of band 1", "wall 2.3 Å below the defect", "top of band 2", "wall 0.8 Å below the defect", "top of band 3", "wall 0.8 Å above the defect", "top of band 4", "wall 2.3 Å above the defect", "top of band 5", "wall 3.9 Å above the defect", "defect deep in B"], "energies_eV": {"r²SCAN+rVV10": [0.0, -0.019, 2.039, 0.059, 2.064, 0.001, 1.933, 0.001, 2.064, 0.059, 2.039, -0.019, 0.0], "r²SCAN": [0.0, -0.019, 2.044, 0.059, 2.076, 0.007, 1.95, 0.007, 2.075, 0.059, 2.044, -0.019, 0.0], "PBEsol": [0.0, -0.015, 1.873, 0.056, 1.898, -0.01, 1.767, -0.01, 1.898, 0.056, 1.874, -0.015, 0.0], "LDA": [0.0, -0.016, 1.946, 0.057, 1.959, -0.013, 1.824, -0.013, 1.959, 0.057, 1.946, -0.015, 0.0], "HSE06": [0.0, -0.018, 2.014, 0.058, 2.044, 0.0, 1.916, 0.0, 2.044, 0.058, 2.014, -0.018, 0.0]}}, "in_r²SCAN+rVV10": {"clean_wall_energy_mJ_per_m2": 299, "single_domain": {"lattice_Å": {"a": 3.104, "c": 4.973}, "change_of_polarisation_as_the_wall_passes_by_Berry_phases_µC_per_cm2": 269.7}, "deep_in_A": {"Mg in place of Al": {"distances_to_the_nearest_counter_ions_Å": [2.02, 2.02, 2.02, 2.05, 3.05], "Bader_charge": 1.69}, "furthest_move_of_a_host_atom": "N, by 0.14 Å"}, "deep_in_B": {"Mg in place of Al": {"distances_to_the_nearest_counter_ions_Å": [2.02, 2.02, 2.02, 2.04, 3.05], "Bader_charge": 1.69}, "furthest_move_of_a_host_atom": "N, by 0.14 Å"}, "at_the_lowest_of_the_wall's_places": {"Mg in place of Al": {"distances_to_the_nearest_counter_ions_Å": [2.02, 2.02, 2.03, 2.05, 3.05], "Bader_charge": 1.69}, "furthest_move_of_a_host_atom": "N, by 0.15 Å"}}, "from_the_last_filled_level_to_the_first_empty_one_on_the_k-mesh_deep_in_A_deep_in_B_and_at_the_lowest_place_eV": {"about": "The charged sheet bends the bands across this cell, which can narrow these by 1 eV or more, and in a squat cell its images can widen them. So they're neither the crystal's gap nor a lone defect's level.", "r²SCAN+rVV10": [5.05, 5.05, 5.04], "HSE06": [5.82, 5.83, 5.81], "with_the_walls_and_no_defect": {"r²SCAN+rVV10": 5.43, "HSE06": 6.19}}, "structure_in_r²SCAN+rVV10": {"about": "The atoms within 3.9 Å of the defect at the lowest of the wall's places, in Å from it.", "atoms": ["Mg 0.000 0.000 0.000", "N -0.611 1.925 0.000", "N -0.611 -0.958 1.670", "N -0.615 -0.962 -1.673", "N 2.046 0.001 -0.001", "N -3.049 0.002 0.000", "Al -2.458 -0.901 -1.568", "Al -2.461 -0.900 1.564", "Al -2.461 1.808 0.003", "Al 2.515 -0.889 1.544", "Al 2.516 1.785 0.002", "Al 0.008 0.010 -3.086", "Al 2.521 -0.892 -1.547", "Al 0.018 -2.682 -1.572", "Al 0.012 -2.684 1.568", "Al 0.013 2.702 1.543", "Al 0.014 -0.011 3.112", "Al 0.018 2.704 -1.544", "N -0.551 1.789 -3.090", "N -0.565 -3.579 0.000", "N -0.566 1.797 3.113", "N 1.934 0.007 -3.093", "N 1.917 -2.686 -1.556", "N 1.920 -2.689 1.559", "N 1.917 2.699 -1.553", "N 1.920 2.695 1.556", "N 1.921 0.002 3.114"]}, "run_times": ["r²SCAN+rVV10 relaxation of the unit cell in our DFT code, with starts or steps proposed by the learned potential PET-MAD, and its Berry phases (4 atoms): 26 s on 8 vCPUs (AMD EPYC).", "r²SCAN+rVV10 relaxations and elastic bands of a clean wall in our DFT code, with starts or steps proposed by the learned potential PET-MAD (60 atoms): 322 s on 8 vCPUs (AMD EPYC).", "r²SCAN+rVV10 single points in our DFT code, with a search for lower electronic states (60 atoms): 61 s on 8 vCPUs (AMD EPYC).", "r²SCAN+rVV10 relaxations and elastic bands of the clean wall in the defect's cell, in our DFT code, with starts or steps proposed by the learned potential PET-MAD (240 atoms): 3,493 s on 16 vCPUs (AMD EPYC).", "r²SCAN+rVV10 relaxations of the defect with the wall at one place, in our DFT code, with starts or steps proposed by the learned potential PET-MAD, 8 runs (240 atoms): 135 to 220 s each on 16 vCPUs (AMD EPYC).", "r²SCAN+rVV10 relaxations in our DFT code, where the defect's forms at the wall's places differed, from each other's: 11 s on 16 vCPUs (AMD EPYC).", "r²SCAN+rVV10 elastic bands of one step of the wall, in our DFT code, with starts or steps proposed by the learned potential PET-MAD, 5 runs (240 atoms): 1,071 to 2,012 s each on 16 vCPUs (AMD EPYC).", "r²SCAN+rVV10 single points in our DFT code, with a search for lower electronic states, 2 runs (240 atoms): 378 to 682 s each on 16 vCPUs (AMD EPYC).", "r²SCAN relaxation of the unit cell in our DFT code, with starts or steps proposed by the learned potential PET-MAD, and its Berry phases (4 atoms): 22 s on 8 vCPUs (AMD EPYC).", "r²SCAN single points in our DFT code, with a search for lower electronic states, 2 runs (240 atoms): 478 to 807 s each on 16 vCPUs (AMD EPYC, Intel Xeon).", "PBEsol relaxation of the unit cell in our DFT code, with starts or steps proposed by the learned potential PET-MAD, and its Berry phases (4 atoms): 20 s on 8 vCPUs (AMD EPYC).", "PBEsol single points in our DFT code, with a search for lower electronic states, 2 runs (240 atoms): 165 to 288 s each on 16 vCPUs (AMD EPYC).", "LDA relaxation of the unit cell in our DFT code, with starts or steps proposed by the learned potential PET-MAD, and its Berry phases (4 atoms): 17 s on 8 vCPUs (AMD EPYC).", "LDA single points in our DFT code, with a search for lower electronic states, 2 runs (240 atoms): 189 to 369 s each on 16 vCPUs (AMD EPYC).", "HSE06 relaxation of the unit cell in our DFT code, with starts or steps proposed by the learned potential PET-MAD (4 atoms): 19 s on 8 vCPUs (AMD EPYC).", "HSE06 single points in our DFT code, with a search for lower electronic states, 2 runs (240 atoms): 85 to 171 s each on one H200."]}